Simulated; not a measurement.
{"formula": "AgAlTe2", "space_group": "I-42d", "property": "an insulator's gap by GW with its levels iterated, and r²SCAN's screening held", "method": {"name": "evGW₀, starting from the crystal as relaxed in r²SCAN+rVV10", "program": "VASP 6.6.1; our DFT code", "as_run": ["evGW₀, by VASP on top of our DFT code's G₀W₀, on the structure that r²SCAN+rVV10 relaxed in our DFT code, without spin–orbit coupling or phonons. The levels in G are iterated, while the orbitals and the screening stay r²SCAN's."], "by_quantity": ["band gap, least direct gap: evGW₀"], "in_general": "The quasiparticle levels are put back into the Green's function until they reproduce themselves, while the orbitals and the screening stay r²SCAN's. That suits s and p semiconductors, and fails where r²SCAN's bands are poor. Spin–orbit coupling and phonons are left out. On nine simple solids it missed measured gaps, with phonons' effect removed, by 0.1 eV on average and 0.4 at worst. Our DFT code calculates the first step and VASP the further cycles. Our own scripts extrapolate the first step in plane waves and k-points, add the cycles' change, and interpolate onto denser bands."}, "notes": ["evGW₀, by VASP on top of our DFT code's G₀W₀, on the structure that r²SCAN+rVV10 relaxed in our DFT code, without spin–orbit coupling or phonons. The levels in G are iterated, while the orbitals and the screening stay r²SCAN's."], "values": {"band_gap_by_evGW₀_in_eV": 2.44, "least_direct_gap_by_evGW₀_in_eV": 2.44}, "structure": {"cell": {"a": 6.344, "c": 12.019}, "sites": [["Ag", "4a", 0, 0, 0], ["Al", "4b", 0, 0, 0.5], ["Te", "8d", 0.2706, 0.25, 0.125]], "relaxed_in": "r²SCAN+rVV10", "starting_structure": "a measured one from the Crystallography Open Database"}, "notes_on_the_results": {"notes": ["Band gap by evGW₀: 2.44 eV, direct, at Γ.", "Between the two edge states r²SCAN gives a gap of 1.74 eV, one step of GW from it gives 2.31 and evGW₀ gives 2.44.", "One step keeps only the share Z of the correction, 0.78 at the top and 0.80 at the bottom, and iterating the levels restores part of the rest.", "Convergence: the first step is our DFT code's, extrapolated in its k-mesh and basis, with a remainder that is fitted to higher cutoffs in small cells. What the cycles add to it is VASP's, on 16 k-points with the screening cut off at 100 eV. The numerical error is about ±0.08 eV, its largest part from the first step's extrapolations."], "on_the_method": {"caveats": ["The numerical error is about ±0.08 eV, its largest part from the first step's extrapolations."], "uncertainty_of_the_calculation": {"band gap": "0.08 eV"}}}, "run_times": {"this_calculation": ["Our DFT code, G₀W₀@r²SCAN quasiparticle energies with their ground state, 5 runs (8 atoms): from 10 s (4 k-points, 603 bands, 100 eV screening cutoff) to 60 s (32 k-points, 603 bands, 100 eV screening cutoff) on 4 vCPUs (AMD EPYC), summing to 2.5 min.", "Our DFT code, G₀W₀@r²SCAN quasiparticle energies with their ground state (8 atoms, 4 k-points, 2,365 bands, 260 eV screening cutoff): 65 s on 16 vCPUs (Intel Xeon).", "Our DFT code, r²SCAN+rVV10 single point with band energies (8 atoms, 36 k-points, bands at 5 k-points): 6 s on 4 vCPUs (AMD EPYC).", "Our DFT code, r²SCAN single point, 2 runs (8 atoms): 4 s (36 k-points) and 7 s (147 k-points) on 4 vCPUs (AMD EPYC).", "Our DFT code, r²SCAN single point with band energies, 3 runs (8 atoms, 36 k-points): from 4 s (bands at 1 k-point) to 15 s (bands at 49 k-points) on 4 vCPUs (AMD EPYC), summing to 25 s.", "Our DFT code, r²SCAN+SOC single point with band energies (8 atoms, 36 k-points, with a search for the band edges over many further k-points): 34 s on 16 vCPUs (Intel Xeon)."]}}